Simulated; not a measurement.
{"formula": "CsScBr4", "space_group": "C2/c", "property": "orbital make-up of the electronic states", "method": {"name": "r²SCAN+rVV10, with Löwdin's projections of the states", "program": "our DFT code", "known_error": "In our tests on 61 crystals, our DFT code and VASP agreed within 0.05 eV on a centre and 1 point on a share nine times in ten, but another choice of orbitals often changes a share by 10 to 60% of itself, and typically moves a centre by 0.1 eV, or by 0.3 for an early metal's d and 0.7 for a metal's p."}, "notes": ["Our DFT code projects the states on free atoms' orbitals, made orthogonal by Löwdin's method, and our own script averages over energy, so counts and shares are approximate.", "A shell's centre is the mean energy of the middle 80% of its filled states, over all its element's atoms, and its marks are the means around their 10% and 90% points. Its count includes its share of the bonds, so a formally empty shell has one too.", "Energies are from the valence-band top, and states are counted down to −17 eV. A shell may have gaps between its marks, so its centre is a mean and needn't be a level. Weight in a distant band can pull a mark far out, and the centre too.", "The shares of the highest filled and the lowest empty state are means over any states that are degenerate with them. Those within 0.3 eV can differ, since a flatter band nearby can outweigh that state.", "The rest of the states lies in shells that aren't named, such as most elements' outer s, or in no orbital, as between the atoms. Most metals' empty p shells aren't projected on, so their neighbours' counts and shares take in part of that weight.", "The empty d shell of Cs isn't projected on, so the other atoms' shares take in part of that weight.", "The d shell of Sc is wide enough to take in part of the neighbours' states, so its weight in the filled states can be too high.", "These states are calculated without spin–orbit coupling, which would split Br 4p and Cs 5p.", "The remaining notes are on the crystal's structure and ground state.", "The gap of a halide in r²SCAN+rVV10 is typically 25 to 35% too narrow, by our tests."], "caution": "The crystal's structure or ground state is in some doubt; see the notes after the results.", "values": {"filled_shells": {"Cs 5p": {"electrons_per_atom": 6.0, "centre_eV": -6.9, "lower_mark_eV": -7.0, "upper_mark_eV": -6.8}, "Sc 3d": {"electrons_per_atom": 1.5, "centre_eV": null, "lower_mark_eV": null, "upper_mark_eV": -0.9}, "Br 4p": {"electrons_per_atom": 5.5, "centre_eV": -1.5, "lower_mark_eV": -2.8, "upper_mark_eV": -0.3}}, "shares_within_0.3_eV_of_the_valence_band_top_percent": {"Br 4p": 97, "Sc 3d": 1, "the rest": 1}, "shares_within_0.3_eV_of_the_conduction_band_bottom_percent": {"Sc 3d": 87, "Br 4p": 9, "the rest": 4}, "shares_of_the_highest_filled_state_percent": {"Br 4p": 98, "Sc 3d": 1, "the rest": 1}, "shares_of_the_lowest_empty_state_percent": {"Sc 3d": 86, "Br 4p": 9, "the rest": 5}}, "structure": {"cell": {"a": 10.13, "b": 14.599, "c": 6.708, "beta": 118.76}, "sites": [["Cs", "4e", 0, 0.1282, 0.25], ["Sc", "4e", 0, 0.5807, 0.25], ["Br", "8f", 0.1579, 0.2972, 0.6958], ["Br", "8f", 0.1769, 0.4471, 0.1962]], "relaxed_in": "r²SCAN+rVV10", "starting_structure": "a calculated one from the Alexandria database"}, "ground_state": {"method": "r²SCAN+rVV10", "program": "our DFT code", "energy_above_hull_meV_per_atom": 73, "magnetic_order": "none"}, "notes_on_the_results": {"notes": ["Part of Sc 3d lies far down, among the s bands, which pull its lower mark down to −8.7 eV, and can pull its centre too, which comes out at −2.10 eV, so neither is given as a value.", "The highest energy at which Cs 5p holds most of the states is −6.82 eV, and the next band begins 3.40 eV above that.", "The remaining notes are on the crystal's structure and ground state.", "The crystal's relaxation moved far from the starting structure."]}, "run_times": {"this_property": ["Our DFT code, r²SCAN+rVV10 single point with density of states (12 atoms, 80 k-points, 640-point k-mesh for the density of states): 46 s on 16 vCPUs (Intel Xeon)."]}}